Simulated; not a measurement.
{"formula": "PbB4O7", "space_group": "Pmn2_1", "property": "relaxed structure and ground state", "method": {"name": "BLYP", "program": "dft", "in_general": "The crystal is relaxed with density functional theory in a plane-wave PAW code, using BLYP, a GGA functional, with spin. DFT starts from a learned potential's guess (PET-MAD or PET-OMat) where that lies near the starting structure, and from the starting structure too where the guess goes far. A few collinear magnetic orders are tried wherever a moment survives, and the relaxation keeps the starting symmetry unless such an order lowers it. All this is at 0 K, for perfectly ordered crystals, without zero-point energy, spin–orbit coupling, a Hubbard U or long-range dispersion forces.", "caveats": ["Spin–orbit coupling, which is left out, may narrow this gap. In our tests on 186 insulators with lead, pooled over methods from PBE and r²SCAN to hybrids and G₀W₀, it took 0.3 eV off the gap in the median, and up to 1.4."]}, "values": {"volume_Å3_per_atom": 9.08, "density_g_per_cm3": 5.52, "formation_energy_eV_per_atom": -2.283, "band_gap_eV": 4.25, "least_direct_gap_eV": 4.79, "magnetic_order": "none"}, "structure": {"cell": {"a": 11.076, "b": 4.542, "c": 4.333}, "sites": [["Pb", "2a", 0, 0.1901, 0], ["B", "4b", 0.1224, 0.6735, 0.4819], ["B", "4b", 0.2484, 0.8237, 0.9504], ["O", "2a", 0, 0.7561, 0.3768], ["O", "4b", 0.1379, 0.7356, 0.8083], ["O", "4b", 0.1466, 0.3633, 0.4119], ["O", "4b", 0.2168, 0.8757, 0.3034]], "relaxed_in": "BLYP", "starting_structure": "a measured one from the Crystallography Open Database", "before_relaxation": {"space_group": "Pmn2_1", "cell": {"a": 10.86, "b": 4.463, "c": 4.251}, "sites": [["Pb", "2a", 0, 0.1984, 0], ["B", "4b", 0.1224, 0.675, 0.4932], ["B", "4b", 0.2479, 0.82, 0.9652], ["O", "2a", 0, 0.765, 0.3842], ["O", "4b", 0.1361, 0.73, 0.8252], ["O", "4b", 0.1448, 0.362, 0.4182], ["O", "4b", 0.2195, 0.872, 0.3182]]}}, "measured": ["Measured at 293 K: a = 10.860 Å, b = 4.463 Å and c = 4.251 Å (Corker and Glazer, Acta Crystallographica B, 1996; COD 2101476). The relaxed volume is 5.8% larger. In the measured cell, the relaxed fractional coordinates put every atom within 0.07 Å of its measured place."], "notes_on_the_results": {"notes": ["Relaxed PbB₄O₇: space group Pmn2_1, 24 atoms in the primitive cell, 9.08 Å³ per atom, 5.52 g/cm³", "Neighbours: Pb has 12 O (5 at 2.54 to 2.70 and 7 at 3.03 to 3.12 Å) [3 more O at 3.26 to 3.34 Å]. B1 and B2 have 4 O at 1.43 to 1.59 Å. O1 and O2 have 2 B at 1.43 to 1.48 Å (125 to 133° apart) and 2 Pb (1 at 2.56 to 2.70 and 1 at 3.03 to 3.05 Å). O3 has 2 B at 1.45 and 1.47 Å (133° apart) and 1 Pb at 2.54 Å. O4 has 3 B (1 at 1.55 and 2 at 1.59 Å). The shortest Pb–B distance is 3.22 Å.", "Formation energy: −2.283 eV per atom, from fcc Pb (space group Fm-3m), α-rhombohedral B (space group R-3m) and O₂ molecules.", "Magnetism: no moments survive from a start with parallel spins.", "Band gap (BLYP): 4.25 eV, indirect, from the zone-boundary point k = (0, 0.5, 0) to Γ. The least direct gap is 4.79 eV, at a point near k = (0, 0.06, 0). Spin–orbit coupling, which is left out, may narrow this gap. In our tests on 186 insulators with lead, pooled over methods from PBE and r²SCAN to hybrids and G₀W₀, it took 0.3 eV off the gap in the median, and up to 1.4. Here k is in the reciprocal axes of the conventional cell."]}, "run_times": {"this_calculation": ["BLYP single point, 2 runs (24 atoms): 21 s (192 k-points) and 44 s (60 k-points, spin-polarised) on 4 vCPUs.", "BLYP relaxation (24 atoms, 60 k-points, 7 steps): 39 s on 4 vCPUs (AMD EPYC).", "BLYP single point with band energies (24 atoms, 48 k-points, bands at 84 k-points): 24 s on 16 vCPUs (AMD EPYC).", "BLYP single point with band energies, 2 runs (24 atoms, 48 k-points): 8 s (bands at 6 k-points) and 22 s (bands at 25 k-points) on 4 vCPUs (AMD EPYC).", "Together these used 15 vCPU-minutes."]}}